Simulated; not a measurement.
{"formula": "Cs4Re6S13", "space_group": "C2/c", "property": "Bader charges", "method": {"name": "r²SCAN+rVV10, with Bader's analysis of the density", "program": "our DFT code", "known_error": "In our tests on over 100 crystals, our DFT code's and VASP's mean charges of an element differed by 0.01 e in the median, and by about 0.3 e at most, in perchlorates, where our DFT code's match a calculation with all the electrons."}, "notes": ["Sites are numbered by element in the order of the structure's list, and are given only where an element's atoms differ by 0.05 e or more.", "A Bader charge is not an oxidation state: in a salt it's usually smaller, and in an alloy it also counts how the atoms share the space.", "Our own script averages the atoms' charges, and gives any maximum of the density on a bond between two like atoms of a non-metal or metalloid to those atoms.", "The values leave out spin–orbit coupling.", "The remaining notes are on the crystal's structure and ground state.", "The gap in r²SCAN+rVV10 is typically 20 to 30% too narrow, by our tests."], "structure": {"cell": {"a": 9.989, "b": 17.112, "c": 13.626, "beta": 100.75}, "sites": [["Cs", "8f", 0.2033, 0.0194, 0.2769], ["Cs", "8f", 0.2184, 0.3781, 0.419], ["Re", "8f", 0.1326, 0.2153, 0.079], ["Re", "8f", 0.1415, 0.2048, 0.89], ["Re", "8f", 0.1511, 0.3422, 0.9773], ["S", "4e", 0, 0.8609, 0.25], ["S", "8f", 0.0077, 0.464, 0.937], ["S", "8f", 0.0418, 0.1799, 0.3268], ["S", "8f", 0.0482, 0.2614, 0.5518], ["S", "8f", 0.1319, 0.0899, 0.9946], ["S", "8f", 0.1481, 0.3431, 0.1535], ["S", "8f", 0.1659, 0.3235, 0.8043]], "relaxed_in": "r²SCAN+rVV10", "starting_structure": "a measured one from the Crystallography Open Database"}, "values": {"mean_charges_e": {"Cs": 0.82, "Re": 0.99, "S": -0.71}, "charges_of_unlike_sites_e": {"Re1": 0.98, "Re2": 1.03, "Re3": 0.96, "S1": -0.95, "S2": -0.58, "S3": -0.54, "S4": -0.75, "S5": -0.8, "S6": -0.77, "S7": -0.7}, "mean_basin_volumes_Å3": {"Cs": 35.9, "Re": 13.4, "S": 26.7}}, "ground_state": {"method": "r²SCAN+rVV10", "program": "our DFT code", "energy_above_hull_meV_per_atom": 0, "magnetic_order": "none"}, "run_times": {"this_property": ["Our DFT code, r²SCAN+rVV10 single point with Bader charges (46 atoms, 45 k-points): 76 s on 16 vCPUs (AMD EPYC)."]}}